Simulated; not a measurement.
{"material": "amorphous In₉₀W₁₀ oxide", "nominal_atomic_percent": {"In": 33.96, "O": 62.26, "W": 3.77}, "how_its_cells_were_made": "The learned potential PET-MAD-S 1.6 cooled 6 melts of about 100 atoms (starting temperature 3000 to 3800 K) at 66 to 84 K/ps, with its pressure corrected to DFT's, to 45% of their starting temperature, and then to 300 K in a few ps. VASP, in r²SCAN+rVV10 without spin, then relaxed each glass's atoms and volume at 0 K. Springs kept the hot anions from pairing. So fast a quench leaves more disorder than a real glass has, and the composition may really crystallise or unmix.", "cell": "Number 6 of 6. One cell's values scatter about the glass's.", "atoms_in_the_cell": {"In": 34, "O": 63, "W": 4}, "structure": {"method": "A learned potential's quench, last relaxed in r²SCAN+rVV10 by our DFT code.", "cubic_cell_side_angstrom": 10.955, "positions_angstrom": {"In": [[9.08, 7.77, 3.67], [0.83, 9.08, 4.28], [10.37, 6.74, 6.52], [9.73, 10.63, 6.25], [0.46, 7.21, 0.94], [1.93, 2.23, 10.37], [2.23, 0.31, 6.98], [9.87, 4.43, 3.3], [8.83, 0.89, 3.64], [9.78, 0.73, 9.01], [5.01, 6.24, 2.59], [5.39, 3.86, 10.86], [6.34, 5.89, 8.53], [1.01, 9.18, 9.15], [10.85, 3.08, 6.15], [6.55, 9.04, 2.99], [5.99, 0.82, 5.94], [9.05, 8.16, 9.15], [9.29, 9.71, 1.1], [8.0, 5.9, 0.55], [2.99, 5.85, 9.56], [3.04, 9.9, 0.92], [4.19, 8.33, 7.66], [0.04, 4.64, 9.26], [3.13, 2.83, 4.84], [9.38, 2.81, 0.43], [4.93, 0.41, 9.0], [7.62, 2.95, 8.26], [7.24, 5.95, 5.59], [3.71, 3.24, 7.8], [7.2, 8.86, 6.65], [6.05, 0.57, 0.98], [0.75, 1.39, 2.52], [5.72, 8.16, 0.02]], "O": [[10.78, 8.46, 2.53], [8.29, 4.02, 1.96], [4.41, 0.06, 2.3], [4.65, 4.64, 9.02], [7.2, 4.37, 9.84], [4.72, 10.06, 10.62], [10.03, 8.63, 5.46], [10.22, 10.0, 10.18], [9.5, 7.65, 0.24], [2.84, 3.93, 3.09], [10.77, 0.11, 4.37], [7.18, 7.94, 4.77], [9.66, 4.82, 10.78], [7.09, 1.46, 2.55], [0.33, 10.72, 7.71], [9.36, 1.86, 7.16], [3.79, 6.5, 4.39], [8.2, 1.72, 9.95], [1.81, 0.63, 0.77], [3.07, 6.13, 1.63], [1.31, 5.66, 10.76], [2.01, 4.06, 8.79], [5.55, 3.4, 1.93], [5.56, 10.05, 7.43], [5.78, 5.86, 0.69], [3.09, 1.43, 8.73], [10.8, 2.76, 4.04], [8.49, 9.8, 3.06], [7.15, 9.76, 0.76], [1.26, 7.18, 5.33], [5.75, 1.98, 7.69], [1.79, 2.27, 6.41], [2.52, 9.48, 2.98], [5.45, 2.49, 4.53], [0.02, 7.46, 8.48], [1.82, 8.5, 10.95], [2.87, 6.58, 7.35], [0.51, 5.55, 2.38], [3.85, 4.38, 6.08], [5.29, 10.06, 4.49], [8.17, 2.92, 4.35], [10.89, 2.42, 9.75], [8.39, 7.11, 7.26], [7.25, 7.32, 9.82], [0.74, 3.19, 1.32], [5.31, 1.8, 10.53], [4.42, 7.35, 9.51], [4.92, 8.26, 1.98], [1.44, 4.65, 5.27], [7.03, 4.53, 7.03], [2.52, 1.23, 3.64], [9.79, 1.0, 1.66], [7.64, 7.14, 2.26], [2.47, 9.84, 5.36], [3.14, 3.74, 0.35], [3.91, 0.86, 5.66], [9.3, 5.88, 4.7], [2.83, 9.7, 8.27], [7.8, 0.02, 5.42], [6.31, 5.05, 3.87], [5.76, 7.2, 6.93], [8.57, 9.88, 7.94], [10.36, 4.76, 7.29]], "W": [[2.63, 5.94, 5.63], [2.07, 4.62, 1.66], [6.62, 3.24, 3.36], [3.61, 10.67, 3.98]]}}, "density": {"method": "The volume that VASP's r²SCAN+rVV10 gave after the learned potential's quench.", "known_error": "It was 4% from the measured density (root mean square) in 45 oxide glasses and dense films.", "g_per_cm3": 7.13}, "thermal_conductivity": {"method": "Calculated by the harmonic theory of Allen and Feldman, in r²SCAN+rVV10 without spin, by our plane-wave PAW DFT code. That relaxed the cell's atoms again at its volume, to 0.003 eV/Å, and found its force constants by perturbation theory, at 500 eV and Γ. They were interpolated to 4×4×4 wavevectors, with the long-ranged forces of the Born charges. A mode's diffusivity sums its couplings to the others by the heat flux, and we gave that sum's delta function a Gaussian's standard deviation of 0.98 meV, which is four spacings of the lower half of the modes. The modes have Bose–Einstein statistics, and the structure is frozen at every temperature. Anharmonicity, the long free paths of sound waves, any electrons' heat and a film's interfaces are left out.", "known_error": "It usually reads low, and it failed its check on films. For about 55 bulk oxide glasses at room temperature, it gave a median 0.8 of the measured value, and 0.65 to 1.1 for eight in ten. About a quarter of those were measured as diffusivities, which we multiplied by our own heat capacities. For 19 oxide and nitride films the median was 0.8 too, but that range was 0.5 to 1.6, and it predicted the changes between one laboratory's films no better than assuming none. In–Zn and In–Ga–Zn oxides read 0.45 to 0.75, and no oxide of Hf or Zr could be checked. Other temperatures are nearly unchecked, and the cold values can be much lower still, as Si₃N₄'s was at 100 K.", "at_300_k_w_per_m_k": 0.763, "along_x_y_and_z_at_300_k_w_per_m_k": [0.724, 0.756, 0.81], "by_temperature_w_per_m_k": {"100 K": 0.433, "150 K": 0.567, "200 K": 0.659, "250 K": 0.721, "300 K": 0.763, "400 K": 0.815, "500 K": 0.842, "600 K": 0.858}}, "dielectric_response": {"method": "Perturbation theory in r²SCAN+rVV10 by our DFT code, on a shifted 2×2×2 mesh, with the ions' part from the harmonic modes at Γ. One soft mode can dominate that part in a cell.", "known_error": "These weren't themselves checked against measurements. In 356 oxide cells both constants were a median 2% above those of a method in VASP, whose static constant erred by about 25% against measured oxides. That one was 1.6 to 1.8 times too high for five of nine films with much La or Zr, and only 0.4 to 0.6 of the four highest measured constants, those of Nb₂O₅, SrTa₂O₆, LaLuO₃ and a bismuth borate.", "electronic_dielectric_constant": 4.6, "static_dielectric_constant": 19.0, "mean_born_charges_e": {"In": 3.37, "O": -2.21, "W": 6.1}}, "run_times": ["r²SCAN+rVV10 relaxation, perturbation theory with a field and Allen–Feldman sums in our DFT code (101 atoms): 788 s on 16 vCPUs (AMD EPYC)."]}